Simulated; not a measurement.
{"series": "Capture at the (-1/-2) level of Zn_Ga in wurtzite GaN, alone and with a neighbouring defect", "what_changes": "the neighbour", "about": "These values are gathered from the members' own records, and the series may have further members that aren't given here. A pair of members is compared in the methods that have both. The methods disagree on it if two put it in opposite orders, each by more than any stated margin, and it's otherwise too close to tell if one is within that margin. Signs are counted likewise. A percentage is null where the mean size is within the margin. Agreement between methods doesn't show that they're right.", "quantities": [{"quantity": "the level above the valence band, in eV", "methods_and_checks": ["DFT, in supercells of 120 to 224 sites, with the screened hybrid HSE06, r²SCAN with 1/ε∞ of exact exchange (DD-r²SCAN), the middle-range hybrid HISS and plain r²SCAN. Each has its own band edges and its own curves, along the line between the two charges' minima. A small v is a vacancy. HSE06's levels passed their lab check, missing 55 measured ones, mostly in Si, Ge and GaN, by 0.13 eV on average (10% of the gap), while HISS's and r²SCAN's failed it. HSE06's differences within a host missed by 0.14 eV, nearly their own mean size, its only three in oxides were about 0.4 eV too shallow, and no gate oxide or silicon nitride was checked."], "members": [{"member": "Zn_Ga–v_Ga", "note": "Its own record has further notes.", "DD-r²SCAN": 1.95, "HISS": 2.1, "r²SCAN": 1.23}, {"member": "Li_Ga–Zn_Ga", "note": "Its own record has further notes.", "DD-r²SCAN": 1.31, "HISS": 1.44}, {"member": "Be_Ga–Zn_Ga", "note": "Its own record has further notes.", "HSE06": 1.05, "DD-r²SCAN": 1.32, "HISS": 1.44, "r²SCAN": 0.68}, {"member": "Mg_Ga–Zn_Ga", "note": "Its own record has further notes.", "HSE06": 1.02, "DD-r²SCAN": 1.29, "HISS": 1.37}, {"member": "Ca_Ga–Zn_Ga", "note": "Its own record has further notes.", "HSE06": 1.37, "HISS": 1.77}, {"member": "Mn_Ga–Zn_Ga", "note": "Its own record has further notes.", "HSE06": 2.27, "DD-r²SCAN": 2.43, "HISS": 2.37, "r²SCAN": 2.06}, {"member": "Zn_Ga–Zn_Ga", "note": "Its own record has further notes.", "DD-r²SCAN": 1.39, "HISS": 1.44, "r²SCAN": 0.85}, {"member": "Cd_Ga–Zn_Ga", "note": "Its own record has further notes.", "HSE06": 1.26, "DD-r²SCAN": 1.53, "HISS": 1.58}]}, {"quantity": "the mean of the two charges' relaxation energies, in eV", "methods_and_checks": ["DFT, in supercells of 120 to 224 sites, with the screened hybrid HSE06, r²SCAN with 1/ε∞ of exact exchange (DD-r²SCAN), the middle-range hybrid HISS and plain r²SCAN. Each has its own band edges and its own curves, along the line between the two charges' minima. A small v is a vacancy. These missed their lab check: 20 in HSE06, mostly in GaN, were too large by 0.17 eV on average (53% of their mean), as an offset and not a factor, though changes within a host were good to 28%."], "members": [{"member": "Zn_Ga–v_Ga", "note": "Its own record has further notes.", "HSE06": 0.51, "HISS": 0.7, "r²SCAN": 0.37}, {"member": "Li_Ga–Zn_Ga", "note": "Its own record has further notes. HSE06's and DD-r²SCAN's rest on an extended curve.", "HSE06": 0.66, "HISS": 0.85}, {"member": "Be_Ga–Zn_Ga", "note": "Its own record has further notes. r²SCAN's rests on an extended curve.", "DD-r²SCAN": 0.68, "r²SCAN": 0.29}, {"member": "Mg_Ga–Zn_Ga", "note": "Its own record has further notes.", "HSE06": 0.46}, {"member": "Ca_Ga–Zn_Ga", "note": "Its own record has further notes.", "DD-r²SCAN": 0.59, "HISS": 0.68}, {"member": "Mn_Ga–Zn_Ga", "note": "Its own record has further notes.", "HSE06": 0.68, "DD-r²SCAN": 0.67, "HISS": 0.75, "r²SCAN": 0.59}, {"member": "Zn_Ga–Zn_Ga", "note": "Its own record has further notes.", "HSE06": 0.43}, {"member": "Cd_Ga–Zn_Ga", "note": "Its own record has further notes.", "HSE06": 0.41, "DD-r²SCAN": 0.44, "r²SCAN": 0.29}]}, {"quantity": "the classical barrier to capturing an electron, in eV, where the level is in the gap and the curves give one under 2.5", "methods_and_checks": ["DFT, in supercells of 120 to 224 sites, with the screened hybrid HSE06, r²SCAN with 1/ε∞ of exact exchange (DD-r²SCAN), the middle-range hybrid HISS and plain r²SCAN. Each has its own band edges and its own curves, along the line between the two charges' minima. A small v is a vacancy. These missed their lab check: half of 16 in HSE06 were 0.12 to 2.3 eV where the measured activation energy is under 0.09, so a high one doesn't show that the real capture is slow."], "members": [{"member": "Zn_Ga–v_Ga", "note": "Its own record has further notes. HSE06's, DD-r²SCAN's, HISS's and r²SCAN's rest on an extended curve."}, {"member": "Li_Ga–Zn_Ga", "note": "Its own record has further notes. HSE06's, DD-r²SCAN's, HISS's and r²SCAN's rest on an extended curve."}, {"member": "Be_Ga–Zn_Ga", "note": "Its own record has further notes."}, {"member": "Mg_Ga–Zn_Ga", "note": "Its own record has further notes."}, {"member": "Ca_Ga–Zn_Ga", "note": "Its own record has further notes."}, {"member": "Mn_Ga–Zn_Ga", "note": "Its own record has further notes.", "HSE06": 0.01, "DD-r²SCAN": 0.09, "r²SCAN": 0.04}, {"member": "Zn_Ga–Zn_Ga", "note": "Its own record has further notes."}, {"member": "Cd_Ga–Zn_Ga", "note": "Its own record has further notes."}]}, {"quantity": "the classical barrier to capturing a hole, in eV, where the level is in the gap and the curves give one under 2.5", "methods_and_checks": ["DFT, in supercells of 120 to 224 sites, with the screened hybrid HSE06, r²SCAN with 1/ε∞ of exact exchange (DD-r²SCAN), the middle-range hybrid HISS and plain r²SCAN. Each has its own band edges and its own curves, along the line between the two charges' minima. A small v is a vacancy. These missed their lab check: half of 16 in HSE06 were 0.12 to 2.3 eV where the measured activation energy is under 0.09, so a high one doesn't show that the real capture is slow."], "members": [{"member": "Zn_Ga–v_Ga", "note": "Its own record has further notes. HISS's and r²SCAN's rest on an extended curve. In HSE06 the carrier moves to other atoms on the way to the valence band, and the curves follow it."}, {"member": "Li_Ga–Zn_Ga", "note": "Its own record has further notes. HSE06's, DD-r²SCAN's, HISS's and r²SCAN's rest on an extended curve."}, {"member": "Be_Ga–Zn_Ga", "note": "Its own record has further notes. HSE06's is 0.2 to 0.4, by where the extension begins. r²SCAN's rests on an extended curve."}, {"member": "Mg_Ga–Zn_Ga", "note": "Its own record has further notes. HSE06's, DD-r²SCAN's, HISS's and r²SCAN's rest on an extended curve."}, {"member": "Ca_Ga–Zn_Ga", "note": "Its own record has further notes. HSE06's is 0.4 to 0.6, by where the extension begins. HISS's and r²SCAN's rest on an extended curve. In HSE06 the range of the hole's barrier includes an extension from a point at which two orbitals seem to mix, which tends to be too high."}, {"member": "Mn_Ga–Zn_Ga", "note": "Its own record has further notes. HSE06's, HISS's and r²SCAN's rest on an extended curve."}, {"member": "Zn_Ga–Zn_Ga", "note": "Its own record has further notes. HSE06's, DD-r²SCAN's, HISS's and r²SCAN's rest on an extended curve."}, {"member": "Cd_Ga–Zn_Ga", "note": "Its own record has further notes. HSE06's, DD-r²SCAN's, HISS's and r²SCAN's rest on an extended curve."}]}]}